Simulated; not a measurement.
{"formula": "PdAuAl2", "space_group": "P4/mmm", "property": "optical response and colour of a metal", "method": {"name": "r²SCAN", "program": "dft", "known_error": "In our tests on 21 metals, its reflectance near 633 nm missed the measured one by 4 percentage points in the median, but by 19 to 28 in copper, TiN and AuAl₂, and in an earlier test by 38 in VN."}, "notes": ["The spectrum is that of independent particles, without local fields or spin–orbit coupling. The free electrons' damping isn't calculated, but taken as 0.1 eV. The transitions between bands are smeared by 0.1 eV, and their lifetimes, which would smooth peaks and dips, are left out.", "A reflectance is a flat surface's at normal incidence, and the colour is that of its mirror reflection in daylight. They and ε are means over polarisations. The film is free-standing and has that mean ε, and the sunlight is AM1.5G. The sphere is far smaller than the wavelength, and a value for a range is a mean over photon energy.", "r²SCAN puts the filled d bands of Au too high, so any transitions from them begin too low, in a true metal by some tenths of an eV.", "The lowest plasmon is taken as the first energy at which ε₁ rises through zero with an ε₂ under 2, or under 5 if that zero is sharp. The strongest peak of energy loss can lie far higher. Over 8 eV ε₁ often grazes zero, so the plasmon can be many eV wide, and another zero could have counted. Its energy hasn't been tested against measurement."], "structure": {"cell": {"a": 3.112, "c": 6.22}, "sites": [["Pd", "1a", 0, 0, 0], ["Au", "1b", 0, 0, 0.5], ["Al", "2h", 0.5, 0.5, 0.2368]], "relaxed_in": "r²SCAN", "starting_structure": "a calculated one from the Alexandria database"}, "values": {"unscreened_plasma_energy_of_free_electrons_eV": 7.67, "least_unscreened_plasma_energy_over_polarisations_eV": 7.38, "polarisation_of_plasmon_and_onset": "none, as they are those of the mean ε", "lowest_plasmon_eV": 18.1, "interband_onset_eV": null, "reflectance_percent": {"450 nm": 63, "550 nm": 62, "633 nm": 61, "650 nm": 61}, "permittivity_at_633_nm": {"ε1": -6.2, "ε2": 22}, "interband_ε2": {"0.5 eV": 24, "0.75 eV": 18, "1 eV": 9.5, "1.25 eV": 8.7, "1.5 eV": 15, "2 eV": 21, "3 eV": 10, "5 eV": 4.8}, "plasmonic_quality_−ε1/ε2_at_633_nm": 0.29, "colour_CIELAB": {"L*": 83, "a*": 0, "b*": -1, "C*": 1}, "sunlight_absorbed_by_an_opaque_piece_percent": 30, "daylight_through_a_10_nm_film_percent": 21, "width_of_hyperbolic_range_eV": 0.0, "absorption_of_a_small_sphere_in_water_um2_per_um3": {"400 to 700 nm": 15, "700 to 1350 nm": 5.6}, "mean_interband_ε2_from_800_to_2500_nm": 14}, "ground_state": {"method": "r²SCAN", "program": "dft", "energy_above_hull_meV_per_atom": 75, "magnetic_order": "none"}, "notes_on_the_results": {"notes": ["The free electrons' plasma energy is 7.67 eV (7.8 across c and 7.4 along c). The mean ε₁ first rises through zero at 5.43 eV, but with an ε₂ of 4.7 that is too damped to count as a plasmon. With such a loss a zero counts only if its width is under a fifth of its energy, and this one's width is more than that energy. The lowest zero that is sharp, or has little loss, is the plasmon at 18.10 eV.", "Up to 8 eV, the mean ε₂ of the transitions between bands has a local peak of 21 at 1.9 eV. It is already over 1 at 0.3 eV, the lowest energy that is looked at, so no onset is given. A clear window, in which it stays under 1 just above the plasmon, is looked for only where the plasmon lies under 5 eV.", "At 633 nm, depending on the polarisation, it reflects 62% across c and 60% along c, a contrast of 2 points.", "Between 0.5 and 5 eV, a small sphere of it in water absorbs with its most prominent peak at 4.52 eV, where its cross-section for each volume is 91 μm² per μm³ and ε is −2.0 + 4.5i for the polarisation that absorbs most. The sphere's plasmon needs ε₁ near −3.5 and a small ε₂.", "From 5.18 eV to 5.70 eV, ε₁ is negative for one polarisation and positive for another. But to count as hyperbolic it has to be larger in size than ε₂ in both, and no such range is 0.05 eV wide. Within that stretch it comes nearest at 5.51 eV, where ε is 0.44 + 4.8i across c and −0.45 + 4.6i along c."]}, "run_times": {"this_property": ["r²SCAN single point with independent-particle optics (4 atoms, 968 k-points, 484-point k-mesh for the optics, 48 bands, k·p interpolation between the k-points): 38 s on 4 vCPUs (AMD EPYC)."]}}